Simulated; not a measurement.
{"formula": "Na2UF8", "space_group": "I4/mmm", "property": "Seebeck coefficient against doping and temperature", "of": {"carriers": "electrons"}, "method": {"name": "Boltzmann equation at a constant relaxation time, on HSE06's bands with spin–orbit coupling, as our own script fitted them to its levels and r²SCAN's", "program": "The DFT code and BoltzTraP2 26.3.1", "known_error": "In our only tests with gaps over 1 eV in r²SCAN, on three oxides and TiCoSb, whose gaps reach 2.2 eV, it fell short of all 14 measured coefficients, typically by a third."}, "notes": ["BoltzTraP2 interpolated the bands from 33 k-points that symmetry leaves distinct, and misses further points near the edges by about 1 meV.", "Each mass is that of one parabolic band with as many electrons and the same conductivity or Seebeck coefficient.", "The values without an axis are for grains of all orientations side by side.", "While one sign of carrier conducts, the coefficient depends on how the relaxation time changes with energy, and not on its length. The second set of values has scattering in proportion to the density of states, which in doped crystals missed measurements by more, nearly always falling short, and sometimes had the wrong sign.", "Doping only moves the Fermi level in the static crystal's bands, which is crude at 10²¹ per cm³. Phonon drag and polarons are left out, and whether the crystal can be so doped or so heated isn't calculated.", "The remaining notes are on the crystal's structure and ground state.", "In our tests against measurement, r²SCAN bound uranium's fluorides and chlorides too strongly, by 0.06 to 0.24 eV per atom, and most at its highest valences.", "Where empty 5f levels set the gap, that in r²SCAN can be far narrower than a hybrid functional's, and we haven't tested it against measurement.", "With spin–orbit coupling a gap in r²SCAN is usually too narrow, so it needn't be nearer the real one than the gap without."], "caution": "Some of these results are doubtful; see the notes after them.", "structure": {"cell": {"a": 5.497, "c": 10.466}, "sites": [["Na", "4d", 0, 0.5, 0.25], ["U", "2a", 0, 0, 0], ["F", "16m", 0.2215, 0.2215, 0.1182]], "relaxed_in": "r²SCAN", "starting_structure": "a calculated one from the Materials Project"}, "values": {"net_doping_per_cm3": [1e+18, 1e+19, 1e+20, 1e+21], "seebeck_coefficient_microvolt_per_K": {"300 K": [-859, -660, -462, -261], "600 K": [-872, -673, -475, -274], "900 K": [-879, -680, -482, -281]}, "seebeck_coefficient_with_scattering_by_density_of_states_microvolt_per_K": {"300 K": [-870, -672, -473, -273], "600 K": [-877, -679, -480, -279], "900 K": [-882, -683, -485, -284]}, "seebeck_coefficient_by_axis_microvolt_per_K": {"a": {"300 K": [-854, -655, -456, -256], "600 K": [-870, -672, -473, -272], "900 K": [-879, -680, -482, -281]}, "c": {"300 K": [-870, -671, -473, -271], "600 K": [-874, -676, -477, -276], "900 K": [-878, -680, -481, -280]}}, "conductivity_over_relaxation_time_1e18_per_ohm_m_s": {"300 K": [0.00029, 0.0029, 0.029, 0.27], "600 K": [0.00016, 0.0016, 0.016, 0.15], "900 K": [0.0001, 0.001, 0.01, 0.099]}, "conductivity_over_relaxation_time_by_axis_1e18_per_ohm_m_s": {"a": {"300 K": [0.0003, 0.003, 0.03, 0.28], "600 K": [0.00016, 0.0016, 0.016, 0.15], "900 K": [0.0001, 0.001, 0.01, 0.1]}, "c": {"300 K": [0.00027, 0.0027, 0.027, 0.26], "600 K": [0.00015, 0.0015, 0.015, 0.15], "900 K": [0.0001, 0.001, 0.01, 0.098]}}, "fermi_level_above_the_conduction_band_bottom_eV": {"300 K": [-0.23, -0.17, -0.11, -0.05], "600 K": [-0.49, -0.37, -0.25, -0.13], "900 K": [-0.75, -0.57, -0.39, -0.21]}, "conductivity_mass_in_electron_masses": {"300 K": [98, 98, 98, 100], "600 K": [180, 180, 180, 190], "900 K": [270, 270, 270, 280]}, "seebeck_mass_in_electron_masses": {"300 K": [17, 17, 17, 16], "600 K": [9.4, 9.3, 9.3, 8.9], "900 K": [6.6, 6.6, 6.6, 6.3]}, "highest_power_factor_over_relaxation_time_1e10_W_per_m_K2_s": {"300 K": 1.9, "600 K": 1.1, "900 K": 0.78}, "doping_at_that_power_factor_per_cm3": {"300 K": 1e+21, "600 K": 1e+21, "900 K": 1e+21}, "seebeck_coefficient_at_that_power_factor_microvolt_per_K": {"300 K": -261, "600 K": -274, "900 K": -281}, "gap_of_these_bands_eV": 4.47}, "ground_state": {"method": "r²SCAN", "program": "dft", "energy_above_hull_meV_per_atom": 0, "magnetic_order": "none"}, "notes_on_the_results": {"notes": ["The electrons are so heavy that they may hop rather than move in bands, which the calculation assumes.", "The bands are r²SCAN's, corrected by a fit to HSE06's own levels at 38 k-points. Near the edges the fit misses a point that is left out of it by about 4 meV, on average.", "The bands have a gap of 4.47 eV, against a gap of 3.03 eV in r²SCAN with spin–orbit coupling. HSE06 places f bands only roughly, so these results would be unreliable if the narrow f bands of U lay near a band edge, which this calculation doesn't tell.", "Within 0.3 eV of their bottom, the conduction bands have minima at the zone-boundary point k = (0.5, 0, 0.5) (one valley), at the zone-boundary point k = (0, 0, 1) (one valley, 0.02 eV higher) and at the zone-boundary point k = (0, 0, 1) (one valley, 0.18 eV higher). Here k is in the reciprocal axes of the conventional cell. Valleys with a barrier of under 15 meV between them count as one.", "The electrons are so heavy that their band is probably the f band of U, so these values are unreliable.", "The highest power factor is sought among the dopings of 10¹⁷ to 10²¹ per cm³ that give the coefficient the carriers' own sign, and leave the Fermi level within 0.5 eV of the gap. At 300, 600 and 900 K it is still rising at one of those limits."]}, "run_times": {"this_property": ["r²SCAN+SOC single point with band energies, 2 runs (11 atoms, 75 k-points): 8 s (bands at 30 k-points) and 12 s (bands at 43 k-points) on 16 vCPUs (AMD EPYC).", "r²SCAN+SOC single point with band energies, 2 runs (11 atoms, 75 k-points): 12 s (bands at 4 k-points) and 14 s (bands at 6 k-points) on 4 vCPUs (AMD EPYC).", "Gaussian-process model of a hybrid's correction to the bands, 3 runs: 1 s each on 4 vCPUs (Intel Xeon), summing to 3 s.", "HSE06+SOC single point with band energies, 2 runs (11 atoms, 3×3×3 k-mesh, light settings): 2.7 min (bands at 9 k-points) and 6.4 min (bands at 23 k-points) on 16 vCPUs (AMD EPYC).", "BoltzTraP2, band interpolation and Boltzmann transport (11 atoms, 18 bands, 33 irreducible k-points): 7 s on 4 vCPUs (Intel Xeon).", "BoltzTraP2, band interpolation and search for valleys (11 atoms, 18 bands, 33 irreducible k-points): 2 s on 4 vCPUs (Intel Xeon).", "Together these used 2.6 vCPU-hours."]}}